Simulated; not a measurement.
{"formula": "C2H8NO2P", "space_group": "P2_1/c", "property": "orbital make-up of the electronic states", "method": {"name": "r²SCAN+rVV10, with Löwdin's projections of the states", "program": "our DFT code", "known_error": "In our tests on 61 crystals, our DFT code and VASP agreed within 0.05 eV on a centre and 1 point on a share nine times in ten, but another choice of orbitals often changes a share by 10 to 60% of itself, and typically moves a centre by 0.1 eV, or by 0.3 for an early metal's d and 0.7 for a metal's p."}, "notes": ["Our DFT code projects the states on free atoms' orbitals, made orthogonal by Löwdin's method, and our own script averages over energy, so counts and shares are approximate.", "A shell's centre is the mean energy of the middle 80% of its filled states, over all its element's atoms, and its marks are the means around their 10% and 90% points. Its count includes its share of the bonds, so a formally empty shell has one too.", "Energies are from the valence-band top, and states are counted down to −12 eV. A shell may have gaps between its marks, so its centre is a mean and needn't be a level. Weight in a distant band can pull a mark far out, and the centre too.", "The shares of the highest filled and the lowest empty state are means over any states that are degenerate with them. Those within 0.3 eV can differ, since a flatter band nearby can outweigh that state.", "The remaining notes are on the crystal's structure and ground state.", "In a crystal of molecules, the gap in r²SCAN+rVV10 was typically 35 to 45% narrower than by G₀W₀ in our tests."], "caution": "Some of these results are doubtful; see the notes after them.", "values": {"filled_shells": {"C 2p": {"electrons_per_atom": 3.4, "centre_eV": -4.25, "lower_mark_eV": -7.1, "upper_mark_eV": -1.2}, "H 1s": {"electrons_per_atom": 0.6, "centre_eV": -5.61, "lower_mark_eV": -10.4, "upper_mark_eV": -2.9}, "P 3p": {"electrons_per_atom": 1.5, "centre_eV": -4.62, "lower_mark_eV": -9.8, "upper_mark_eV": -3.0}, "O 2p": {"electrons_per_atom": 5.0, "centre_eV": -2.03, "lower_mark_eV": -5.5, "upper_mark_eV": -0.5}, "N 2p": {"electrons_per_atom": 4.0, "centre_eV": -6.69, "lower_mark_eV": -9.0, "upper_mark_eV": -2.7}}, "shares_within_0.3_eV_of_the_valence_band_top_percent": {"O 2p": 56, "C 2p": 31, "N 2p": 3, "H 1s": 3, "P 3p": 1, "the rest": 6}, "shares_within_0.3_eV_of_the_conduction_band_bottom_percent": {"H 1s": 38, "C 2p": 10, "P 3p": 9, "O 2p": 3, "the rest": 40}, "shares_of_the_highest_filled_state_percent": {"O 2p": 54, "C 2p": 33, "N 2p": 5, "H 1s": 2, "P 3p": 1, "the rest": 5}, "shares_of_the_lowest_empty_state_percent": {"H 1s": 40, "C 2p": 9, "P 3p": 7, "O 2p": 2, "the rest": 42}}, "structure": {"cell": {"a": 5.848, "b": 6.115, "c": 13.043, "beta": 99.69}, "sites": [["C", "4e", 0.1391, 0.2296, 0.1431], ["C", "4e", 0.2828, 0.719, 0.9942], ["H", "4e", 0.1423, 0.0918, 0.6475], ["H", "4e", 0.1808, 0.7538, 0.0553], ["H", "4e", 0.2176, 0.1789, 0.0766], ["H", "4e", 0.2337, 0.2302, 0.3045], ["H", "4e", 0.2527, 0.5235, 0.7511], ["H", "4e", 0.2787, 0.5434, 0.9785], ["H", "4e", 0.4526, 0.1663, 0.2377], ["H", "4e", 0.4622, 0.7291, 0.5199], ["P", "4e", 0.1615, 0.6337, 0.3787], ["O", "4e", 0.1667, 0.1097, 0.8988], ["O", "4e", 0.2707, 0.7061, 0.2862], ["N", "4e", 0.2768, 0.1439, 0.2406]], "relaxed_in": "r²SCAN+rVV10", "starting_structure": "a calculated one from the Materials Project"}, "ground_state": {"method": "r²SCAN+rVV10", "program": "our DFT code", "energy_above_hull_meV_per_atom": 57, "magnetic_order": "none"}, "notes_on_the_results": {"notes": ["What a shell has below the lowest energy that is counted, as in the 2s bands of N, O and F, is left out, so its count can be short. That limit may run through a band here, so the marks and centres of H 1s may depend on it.", "The rest of the states lies in shells that aren't named, such as most elements' outer s, or in no orbital, as between the atoms. At the conduction-band bottom it is so large that the named shells are a poor description."]}, "run_times": {"this_property": ["Our DFT code, r²SCAN+rVV10 single point with density of states (56 atoms, 60 k-points, 450-point k-mesh for the density of states): 57 s on 16 vCPUs (AMD EPYC)."]}}